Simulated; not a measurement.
{"formula": "ScZr4Pd5", "space_group": "P4/mmm", "property": "electric field gradients and quadrupole couplings", "method": {"name": "r²SCAN", "program": "our DFT code", "known_error": "In our tests on 74 crystals, none a known magnet or with a U, 83 quadrupole couplings lay typically 10% from the measured ones, but small ones can be far off, and in four salts with nearly degenerate d orbitals Fe's Mössbauer splittings were mostly 1.6 to 3 times too large."}, "notes": ["The gradients are for atoms at rest. Vzz is the tensor's principal value of largest size. A coupling is the size of eQVzz/h, for the isotope's tabulated quadrupole moment Q (Stone, IAEA, INDC(NDS)-0833, 2021). A site's number counts its element's sites in the structure's order.", "The gradients are those of the magnetic state, whose order, uneven filling of the orbitals or slight distortion can give a site a gradient or an asymmetry that the structure's symmetry forbids. Where it makes a site's atoms differ, the largest is given. An NQR line leaves out the hyperfine field of that order, which would split it."], "caution": "Some of these results are doubtful; see the notes after them.", "values": {"sites": {"Sc": {"Vzz_1e21_V_per_m2": -0.16, "asymmetry": 0.0, "Vzz_axis": "along c", "isotope": "45Sc", "quadrupole_coupling_size_MHz": 0.829, "highest_NQR_line_MHz": 0.178}, "Zr1": {"Vzz_1e21_V_per_m2": -0.41, "asymmetry": 0.0, "isotope": "91Zr", "quadrupole_coupling_size_MHz": 1.76, "highest_NQR_line_MHz": 0.527}, "Zr2": {"Vzz_1e21_V_per_m2": -0.32, "asymmetry": 0.0, "isotope": "91Zr", "quadrupole_coupling_size_MHz": 1.37, "highest_NQR_line_MHz": 0.41}, "Pd1": {"Vzz_1e21_V_per_m2": null}, "Pd2": {"Vzz_1e21_V_per_m2": null}, "Pd3": {"Vzz_1e21_V_per_m2": 1.13, "asymmetry": 0.0, "isotope": "105Pd", "quadrupole_coupling_size_MHz": 18.0, "highest_NQR_line_MHz": 5.41}}}, "structure": {"cell": {"a": 3.253, "c": 17.407}, "sites": [["Sc", "1a", 0, 0, 0], ["Zr", "2g", 0, 0, 0.1972], ["Zr", "2g", 0, 0, 0.3992], ["Pd", "1d", 0.5, 0.5, 0.5], ["Pd", "2h", 0.5, 0.5, 0.0946], ["Pd", "2h", 0.5, 0.5, 0.2998]], "relaxed_in": "r²SCAN", "starting_structure": "a calculated one from the Alexandria database"}, "ground_state": {"method": "r²SCAN", "program": "our DFT code", "energy_above_hull_meV_per_atom": 83, "magnetic_order": "antiferromagnetic", "kind_of_order_is_decided_in_this_method": false}, "notes_on_the_results": {"notes": ["In 10²¹ V/m², Vzz comes out as +0.26 (asymmetry 0.00) at Pd1 and +0.44 (asymmetry 0.00) at Pd2. That isn't given as a value, since it changes much with the k-points.", "At Sc, a coarser mesh of k-points changes the gradient by 12%.", "The gradient at Pd3 is what is left of large parts that cancel. In our repeats of gradients over 0.3 × 10²¹ V/m² that passed our other checks, our DFT code's and VASP's sizes differed by over a quarter at 3 of 36 sites of Pd and 12 of 55 of Pt.", "At Zr1, Zr2 and Pd3, a coarser mesh of k-points may change the gradient by up to a quarter, or by 0.04 × 10²¹ V/m² where it is small.", "The remaining notes are on the crystal's structure and ground state.", "The magnetic order is undecided, since the lowest states are too close to rank with confidence. DFT often gives a metal weak moments that the real one lacks, so this one's may not be real."]}, "run_times": {"this_property": ["Our DFT code, r²SCAN single point with electric field gradients, 2 runs (10 atoms, spin-polarised): 94 s (1,024 k-points) and 2.4 min (2,166 k-points) on 16 vCPUs (AMD EPYC)."]}}